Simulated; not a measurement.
{"formula": "Tl2Pt5S6", "space_group": "P2_1/c", "property": "band gap", "method": {"name": "HSE06, without phonons or spin–orbit coupling, but for the values that name the coupling", "program": "dft", "known_error": "In our tests on nine compounds of Pd, Pt or Ir without moments, none an oxide, fluoride or chloride, HSE06 missed the measured gap by 0.3 eV on average, either way."}, "notes": ["HSE06's band edges were sought on its k-mesh, at points where the ground state's bands lie at or near their edges, and where its own levels pointed to a narrower gap. So a place that symmetry doesn't fix is usually taken from those bands, and is only rough.", "The change that spin–orbit coupling makes to the gap is from HSE06 made self-consistent with it.", "HSE06's band edges weren't searched for again with the coupling, so its gap with that may really be narrower.", "Coordinates of k are in the reciprocal axes of the conventional cell."], "caution": "The crystal's structure or ground state is in some doubt; see the notes after the results.", "structure": {"cell": {"a": 7.013, "b": 7.011, "c": 12.404, "beta": 116.4}, "sites": [["Tl", "4e", 0.3375, 0.2098, 0.4548], ["Pt", "2a", 0, 0, 0], ["Pt", "4e", 0.0007, 0.5731, 0.7674], ["Pt", "4e", 0.4997, 0.1868, 0.2551], ["S", "4e", 0.1545, 0.6572, 0.388], ["S", "4e", 0.2559, 0.0602, 0.6645], ["S", "4e", 0.2575, 0.5663, 0.6932]], "relaxed_in": "r²SCAN", "starting_structure": "a calculated one from the Materials Project"}, "values": {"band_gap_eV": 1.64, "gap_type": "indirect", "valence_top_at": "zone-boundary point k = (0.5, 0, 0)", "conduction_bottom_at": "zone-boundary point k = (0.5, 0.5, −0.5)", "least_direct_gap_eV": 1.92, "least_direct_gap_at": "near k = (0.47, 0.44, −0.6)", "band_gap_with_spin_orbit_eV": 1.5, "least_direct_gap_with_spin_orbit_eV": 1.65}, "ground_state": {"method": "r²SCAN", "program": "dft", "energy_above_hull_meV_per_atom": 0, "band_gap_eV": 1.17, "band_gap_with_spin_orbit_eV": 1.04, "magnetic_order": "none"}, "notes_on_the_results": {"notes": ["The remaining notes are on the crystal's structure and ground state.", "The ground state's band edges weren't searched for again with spin–orbit coupling, so its gap with that may be too wide."]}, "run_times": {"this_property": ["HSE06 single point with band energies (26 atoms, 32 k-points, bands at 3 k-points): 53 s on 32 vCPUs (AMD EPYC).", "HSE06 single point with band energies (26 atoms, 8 k-points, bands at 2 k-points): 30 s on 16 vCPUs (AMD EPYC).", "HSE06+SOC single point with band energies (26 atoms, 8 k-points, bands at 2 k-points): 2.5 min on 32 vCPUs (AMD EPYC).", "Together these used 1.9 vCPU-hours."]}}